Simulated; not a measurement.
{"formula": "Y3Sb5O12", "space_group": "I-43m", "property": "band gap", "method": {"name": "HSE06, without phonons or spin–orbit coupling, but for the values that name the coupling", "program": "dft", "known_error": "In our tests on crystals other than halides to which it gave 4 to 6 eV, HSE06 missed 14 measured band gaps by 0.4 eV on average, nearly always too narrow, and 28 edges of absorption by as much, either way."}, "notes": ["HSE06's band edges were sought on its k-mesh, at points where the ground state's bands lie at or near their edges, and where its own levels pointed to a narrower gap. So a place that symmetry doesn't fix is usually taken from those bands, and is only rough.", "The change that spin–orbit coupling makes to the gap is from HSE06 made self-consistent with it.", "Coordinates of k are in the reciprocal axes of the conventional cell."], "values": {"band_gap_eV": 4.24, "gap_type": "indirect, but nearly direct", "valence_top_at": "P", "conduction_bottom_at": "N", "least_direct_gap_eV": 4.26, "least_direct_gap_at": "near k = (0.4, 0.4, 0.4)", "band_gap_with_spin_orbit_eV": 4.23, "least_direct_gap_with_spin_orbit_eV": 4.25}, "structure": {"cell": {"a": 10.788}, "sites": [["Y", "12d", 0.25, 0.5, 0], ["Sb", "8c", 0.2424, 0.2424, 0.2424], ["Sb", "12e", 0.2825, 0, 0], ["O", "24g", 0.0999, 0.0999, 0.3968], ["O", "24g", 0.1394, 0.1394, 0.6606]], "relaxed_in": "r²SCAN", "starting_structure": "a calculated one from the Materials Project"}, "ground_state": {"method": "r²SCAN", "program": "dft", "energy_above_hull_meV_per_atom": 0, "band_gap_eV": 3.61, "band_gap_with_spin_orbit_eV": 3.6, "magnetic_order": "none"}, "notes_on_the_results": {"notes": ["At their nearest, the two edges' k-points lie 0.29 Å⁻¹ apart."]}, "run_times": {"this_property": ["HSE06 single point with band energies, 2 runs (40 atoms, 2×2×2 k-mesh, bands at 3 k-points): 97 s to 2.5 min each on 16 vCPUs (Intel Xeon).", "HSE06+SOC single point with band energies (40 atoms, 2×2×2 k-mesh, bands at 3 k-points): 5.5 min on 32 vCPUs (AMD EPYC).", "Together these used 4.0 vCPU-hours."]}}